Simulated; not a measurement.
{"formula": "HfGe", "space_group": "Fm-3m", "property": "band gap", "method": {"name": "HSE06, without phonons or spin–orbit coupling", "program": "dft", "known_error": "In our tests HSE06 closed several narrow gaps, of up to 0.3 eV, and an optical one of 0.75 eV. A zero can also be false where the real crystal has a lower symmetry."}, "values": {"band_gap_eV": 0.0}, "measured": ["Measured on HfGe (Pnma): band gap 0 eV (metallic, no gap)."], "structure": {"cell": {"a": 5.417}, "sites": [["Hf", "4a", 0, 0, 0], ["Ge", "4b", 0.5, 0.5, 0.5]], "relaxed_in": "r²SCAN", "starting_structure": "a calculated one from the Open Quantum Materials Database"}, "ground_state": {"method": "r²SCAN", "program": "dft", "energy_above_hull_meV_per_atom": 6, "band_gap_eV": 0.0, "band_gap_with_spin_orbit_eV": 0.0, "magnetic_order": "none"}, "run_times": {"this_property": ["HSE06 single point with band energies (2 atoms, 7×7×7 k-mesh, bands at 5 k-points): 27 s on 16 vCPUs (AMD EPYC)."]}}